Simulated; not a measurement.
{"formula": "Sr3Ga2Sn4", "space_group": "C2/m", "property": "optical response and colour of a metal", "method": {"name": "r²SCAN", "program": "dft", "known_error": "In our tests on 21 metals, its reflectance near 633 nm missed the measured one by 4 percentage points in the median, but by 19 to 28 in copper, TiN and AuAl₂, and in an earlier test by 38 in VN."}, "notes": ["The spectrum is that of independent particles, without local fields or spin–orbit coupling. The free electrons' damping isn't calculated, but taken as 0.1 eV. The transitions between bands are smeared by 0.1 eV, and their lifetimes, which would smooth peaks and dips, are left out.", "A reflectance is a flat surface's at normal incidence, and the colour is that of its mirror reflection in daylight. They and ε are means over polarisations. The film is free-standing and has that mean ε, and the sunlight is AM1.5G. The sphere is far smaller than the wavelength, and a value for a range is a mean over photon energy.", "The lowest plasmon is taken as the first energy at which ε₁ rises through zero with an ε₂ under 2, or under 5 if that zero is sharp. The strongest peak of energy loss can lie far higher. Over 8 eV ε₁ often grazes zero, so the plasmon can be many eV wide, and another zero could have counted. Its energy hasn't been tested against measurement."], "structure": {"cell": {"a": 12.948, "b": 4.542, "c": 9.547, "beta": 108.19}, "sites": [["Sr", "2a", 0, 0, 0], ["Sr", "4i", 0.3811, 0, 0.3155], ["Ga", "4i", 0.2919, 0, 0.6491], ["Sn", "4i", 0.1006, 0, 0.3872], ["Sn", "4i", 0.2967, 0, 0.9444]], "relaxed_in": "r²SCAN", "starting_structure": "a calculated one from the Alexandria database"}, "values": {"unscreened_plasma_energy_of_free_electrons_eV": 1.66, "least_unscreened_plasma_energy_over_polarisations_eV": 0.95, "polarisation_of_plasmon_and_onset": "in the direction in which the crystal conducts best", "lowest_plasmon_eV": 12.1, "interband_onset_eV": null, "reflectance_percent": {"450 nm": 57, "550 nm": 52, "633 nm": 52, "650 nm": 52}, "permittivity_at_633_nm": {"ε1": 8.6, "ε2": 22}, "interband_ε2": {"0.5 eV": 19, "0.75 eV": 20, "1 eV": 20, "1.25 eV": 19, "1.5 eV": 22, "2 eV": 22, "3 eV": 18, "5 eV": 5.3}, "colour_CIELAB": {"L*": 77, "a*": 1, "b*": -5, "C*": 5}, "sunlight_absorbed_by_an_opaque_piece_percent": 48, "daylight_through_a_10_nm_film_percent": 19, "width_of_hyperbolic_range_eV": 0.0, "absorption_of_a_small_sphere_in_water_um2_per_um3": {"400 to 700 nm": 11, "700 to 1350 nm": 3.7}, "mean_interband_ε2_from_800_to_2500_nm": 20}, "ground_state": {"method": "r²SCAN", "program": "dft", "energy_above_hull_meV_per_atom": 45, "magnetic_order": "none"}, "notes_on_the_results": {"notes": ["The free electrons' plasma energy is 1.66 eV (2.2 at 23° from c, 1.6 along b and 0.9 at 41° from a). The plasmon is given for light polarised in the direction in which the crystal conducts best. That polarisation's ε₁ first rises through zero at 0.41 eV, but with an ε₂ of 39 that is too damped to count as a plasmon. The lowest zero that is sharp, or has little loss, is the plasmon at 12.10 eV.", "Up to 8 eV, the mean ε₂ of the transitions between bands has a local peak of 26 at 2.5 eV. For light polarised in the direction in which the crystal conducts best, the ε₂ of the transitions between bands is already over 1 at 0.3 eV, the lowest energy that is looked at, so no onset is given. A clear window, in which it stays under 1 just above the plasmon, is looked for only where the plasmon lies under 5 eV.", "At 633 nm, by axis, ε is 0.07 + 29i along c, 12 + 16i perpendicular to the bc plane and 14 + 22i along b. Depending on the polarisation, the reflectance runs from 45 to 59%, a contrast of 14 points.", "The absorption of a small sphere of it in water has no strong, clear peak between 0.5 and 5 eV, but rises to 98 μm² per μm³ by 5 eV. The sphere's plasmon needs ε₁ near −3.5 and a small ε₂.", "From 2.51 eV to 2.94 eV, ε₁ is negative for one polarisation and positive for another, and that is the widest of several such stretches. But to count as hyperbolic it has to be larger in size than ε₂ in both, and no such range is 0.05 eV wide. Within that stretch it comes nearest at 2.67 eV, where ε is −4.1 + 22i nearly perpendicular to the ab plane and 3.7 + 20i at 9° from a."]}, "run_times": {"this_property": ["r²SCAN single point with independent-particle optics (9 atoms, 240 k-points, 145 bands, k·p interpolation between the k-points): 2.2 min on 4 vCPUs (AMD EPYC)."]}}